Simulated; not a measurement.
{"formula": "VWB2", "space_group": "Pmc2_1", "property": "electric field gradients and quadrupole couplings", "method": {"name": "r²SCAN", "program": "dft", "known_error": "In our tests on 74 crystals, 83 quadrupole couplings of various elements lay typically 10% from the measured ones, and within 25% four times in five, though small ones can be far off."}, "notes": ["The gradients are for atoms at rest. Vzz is the tensor's principal value of largest size. A coupling is the size of eQVzz/h, for the isotope's tabulated quadrupole moment Q (Stone, IAEA, INDC(NDS)-0833, 2021). A site's number counts its element's sites in the structure's order.", "Spin–orbit coupling is left out, which can move the gradients at and beside W. In our tests it moved some heavy elements' by next to nothing, and Bi's in Bi₂Se₃ by over half.", "We haven't compared a gradient at W with measurement, so the known error doesn't cover it."], "caution": "Some of these results are doubtful; see the notes after them.", "values": {"sites": {"V": {"Vzz_1e21_V_per_m2": 0.39, "asymmetry": 0.16, "isotope": "51V", "quadrupole_coupling_size_MHz": 0.484, "highest_NQR_line_MHz": 0.103}, "W": {"Vzz_1e21_V_per_m2": 5.27, "asymmetry": 0.71}, "B1": {"Vzz_1e21_V_per_m2": -0.24, "asymmetry": 0.23, "Vzz_axis": "at 89° to its shortest bond (to B)", "isotope": "11B", "quadrupole_coupling_size_MHz": 0.231, "highest_NQR_line_MHz": 0.116}, "B2": {"Vzz_1e21_V_per_m2": -0.14, "asymmetry": 0.86, "Vzz_axis": "at 89° to its shortest bond (to B)", "isotope": "11B", "quadrupole_coupling_size_MHz": 0.138, "highest_NQR_line_MHz": 0.077}}}, "structure": {"cell": {"a": 3.038, "b": 4.41, "c": 5.781}, "sites": [["V", "2a", 0, 0.1297, 0], ["W", "2b", 0.5, 0.3696, 0.3493], ["B", "2a", 0, 0.3456, 0.6433], ["B", "2b", 0.5, 0.1334, 0.7122]], "relaxed_in": "r²SCAN", "starting_structure": "a calculated one from the Alexandria database"}, "ground_state": {"method": "r²SCAN", "program": "dft", "energy_above_hull_meV_per_atom": 14, "magnetic_order": "none"}, "notes_on_the_results": {"notes": ["By Löwdin's projections, B1's p orbital along the axis of Vzz holds 0.96 electrons, and the two across it 0.89 each on average; B2's p orbital along the axis of Vzz holds 0.95 electrons, and the two across it 0.89 each on average. These counts move charge from anions to cations, so they compare only between sites with like neighbours, and to about 0.03 electron. In our tests an imbalance of under 0.2 electron followed the gradient poorly.", "At V and W, a coarser mesh of k-points may change the gradient by up to a quarter, or by 0.04 × 10²¹ V/m² where it is small.", "Where the asymmetry is near 1, Vzz's sign and axis say little.", "The remaining notes are on the crystal's structure and ground state.", "The crystal lies 14 meV per atom above another structure of this formula, one built by analogy with a form of NbWB₂, in space group Amm2."]}, "run_times": {"this_property": ["r²SCAN single point with electric field gradients, 2 runs (8 atoms): 12 s (2,400 k-points) and 19 s (4,940 k-points) on 16 vCPUs (AMD EPYC).", "r²SCAN single point (8 atoms, 1,056 k-points): 27 s on 4 vCPUs (AMD EPYC).", "Together these used 10 vCPU-minutes."]}}